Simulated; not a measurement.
{"formula": "YSc2N3", "space_group": "P-3m1", "property": "point defect", "of": {"defect": "interstitial Y"}, "method": {"name": "r²SCAN supercell at one k-point, searched from several starting structures in PBEsol, corrected for its size, and set against HSE06's band edges", "program": "VASP 6.6.1, with our DFT code for the band edges and the permittivity, and pydefect 0.10.1 for the correction"}, "notes": ["Charges from +3 to +1 were calculated, in a supercell of 54 atoms whose images lie 9.8 Å apart. There, at one mean-value k-point, away from Γ, VASP relaxed six defect structures with PBEsol, and then, with r²SCAN, the best at each charge that the defect held. A relaxation stops, often at its first step in the second functional, once it is predicted to gain under 4 meV more in the first or 8 meV in the second, and that gain is counted. One that runs out of steps may have up to 50 meV left. The size correction (after Kumagai and Oba) uses a static permittivity of 59.", "Only its likeliest places were calculated, so a lower one may have been missed. Only the nearest neighbours are listed, so longer bonds may be left out."], "caution": "Some of these results are doubtful; see the notes after them.", "structure": {"cell": {"a": 3.278, "c": 8.029}, "sites": [["Y", "1a", 0, 0, 0], ["Sc", "2d", "1/3", "2/3", 0.3404], ["N", "1b", 0, 0, 0.5], ["N", "2d", "1/3", "2/3", 0.8198]], "relaxed_in": "r²SCAN", "starting_structure": "a calculated one from the Open Quantum Materials Database"}, "values": {"host_band_gap_eV": 0.91, "stable_charges": [3, 2, 1, 0], "further_charges_may_be_stable": true, "transition_levels": [{"charges": "+3/+2", "above_valence_band_eV": 0.9, "below_conduction_band_eV": 0.01, "kind": "shallow donor"}, {"charges": "+2/+1", "above_valence_band_eV": 0.91, "below_conduction_band_eV": 0.0, "kind": "shallow donor"}, {"charges": "+1/0", "above_valence_band_eV": 0.91, "below_conduction_band_eV": 0.0, "kind": "shallow donor"}], "formation_energy_with_fermi_level_at_valence_band_top_eV": {"+3": 4.54, "+2": 5.44, "+1": 6.35, "0": 7.26}, "formation_energy_with_fermi_level_in_mid_gap_eV": 5.91, "growth_for_these_energies": {"favours_the_defect": "most", "chemical_potentials_from_elements_at_0_K_eV": {"Y": 0.0}, "in_equilibrium_with": ["the phases into which the crystal would decompose, in its place", "elemental Y"]}, "opposite_growth": {"chemical_potentials_from_elements_at_0_K_eV": {"Y": -2.89}, "in_equilibrium_with": ["the phases into which the crystal would decompose, in its place", "N₂ gas at 1000 K and 1 bar", "solid YN from the Materials Project"], "adds_to_formation_energy_eV": 2.89}}, "ground_state": {"method": "r²SCAN", "program": "our DFT code", "energy_above_hull_meV_per_atom": 54, "magnetic_order": "none"}, "notes_on_the_results": {"notes": ["Aligned by the mean electrostatic potential, HSE06's valence-band top lies 0.42 eV below r²SCAN's, and its conduction-band bottom 0.13 eV above r²SCAN's, whose gap is 0.36 eV with the supercell's settings. Unless it is said below, a deep level stays put while those edges move, so its depth changes by that edge's shift.", "The level (+3/+2) is shallow: no deeper state of its electron was found by a search that began in PBEsol, and a hydrogen-like model with a calculated band mass of 0.24 free-electron masses binds it by under 0.01 eV. The level (+2/+1) is shallow: no deeper state of its electron was found by a search that began in PBEsol, and a hydrogen-like model with a calculated band mass of 0.24 free-electron masses binds it by under 0.01 eV. The level (+1/0) is shallow: no supercell had that charge, and a hydrogen-like model with a calculated band mass of 0.24 free-electron masses binds it by under 0.01 eV.", "At a charge of +3, it has 4 N at 2.11 Å and 3 Sc at 2.47 Å.", "These energies put the crystal 54 meV per atom above its competing phases of other formulas, so it is taken as level with them, which narrows the chemical potentials' range or fixes them.", "No run was made at a charge of 0, so a deeper state there isn't ruled out. No run was made at a negative charge, since the search stops where PBEsol shows no level of the defect's own for more electrons, so such a state isn't ruled out.", "N₂ is taken as no richer than at 1000 K and 1 bar, and all else is at 0 K. No growth is in equilibrium with so unstable a crystal. Its own atoms' chemical potentials are on average 0.05 eV higher than those that are used, and one element's may be many times that, which would shift the formation energies, but not the levels.", "The remaining notes are on the crystal's structure and ground state.", "In r²SCAN, a gap as narrow as this crystal's is often half the real one, or less."], "on_the_method": {"known_error": "This sort of defect wasn't checked systematically, but donors' levels deeper than 0.1 eV were 0.4 eV from measured ones on average, and anion vacancies' 0.6 eV; formation energies were 0.5 eV off for Schottky and Frenkel pairs, nearly all in halides, and a like calculation of neutral oxygen vacancies was 0.8 eV off."}}, "run_times": {"this_property": ["Our DFT code, r²SCAN single point (6 atoms, 144 k-points): 7 s on 4 vCPUs (Intel Xeon Platinum 8488C).", "Our DFT code, HSE06 single point with band energies (6 atoms, 243 k-points, bands at 1 k-point): 19 s on 16 vCPUs (AMD EPYC).", "Our DFT code, r²SCAN single point with band energies (6 atoms, 243 k-points, bands at 4 k-points): 4 s on 4 vCPUs (Intel Xeon 6975P-C).", "Our DFT code, r²SCAN DFPT Γ-point phonons, permittivity and Born charges with their ground state (6 atoms, 400 k-points, 1,176-point k-mesh for the density and further k-points of its own for the field's response): 26 s on 16 vCPUs (AMD EPYC).", "pydefect, finite-size charge corrections, 7 runs: 2 s each on 4 vCPUs (Intel Xeon), summing to 14 s.", "Its runs, timed or not, include those on the perfect crystal, and any on an element, but not those behind its hull of competing phases."]}}